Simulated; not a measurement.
{"formula": "Fe2PtO6", "space_group": "Pnnm", "property": "a calculation that gave no result", "of": {"calculation": "magnetocrystalline anisotropy", "settings": {"functional": "r2SCAN", "self-consistent": false}}, "method": {"name": "magnetocrystalline anisotropy, for the crystal as relaxed in r²SCAN+U (U = 2.5 eV on Fe)", "program": "dft"}, "notes": ["The remaining notes are on the crystal's structure and ground state.", "r²SCAN+U can choose the wrong magnetic order, or give one to a crystal that really has none."], "caution": "The crystal's structure or ground state is in some doubt; see the notes after the results.", "structure": {"cell": {"a": 4.49, "b": 5.178, "c": 8.356}, "sites": [["Fe", "4e", 0, 0, 0.1894], ["Pt", "2c", 0, 0.5, 0], ["O", "4g", 0.2014, 0.1634, 0], ["O", "8h", 0.2432, 0.6695, 0.166]], "relaxed_in": "r²SCAN+U (U = 2.5 eV on Fe)", "starting_structure": "a calculated one from the Alexandria database"}, "ground_state": {"method": "r²SCAN+U", "program": "dft", "energy_above_hull_meV_per_atom": 120, "magnetic_order": "antiferromagnetic"}, "notes_on_the_results": {"notes": ["The anisotropy is not settled, since the spins' response to spin–orbit coupling comes out unstable. An unstable response may be the method's fault, or the calculated collinear order may be no minimum.", "The remaining notes are on the crystal's structure and ground state.", "The crystal comes out as a metal with its U, which suits insulators: a U favours moments, and an order of charges or orbitals that would open a gap can be missed."]}, "run_times": {"this_calculation": ["r²SCAN single point with force-theorem magnetic anisotropy, stopped by an error, 3 runs (18 atoms, 216 k-points, spin-polarised): 79 s to 2.6 min each on 16 vCPUs (AMD EPYC), summing to 5.4 min."]}}